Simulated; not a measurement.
{"material": "A free film of monoclinic (P2₁/c) ZrO2 with (110) faces, 8 layers of cations thick, at +1.5% biaxial strain, bare", "series": ["A free film of monoclinic (P2₁/c) ZrO2 with (110) faces, 8 layers of cations thick, bare. What changes is the strain.", "A free film of a compound in the phase monoclinic (P2₁/c) with (110) faces, 8 layers of cations thick, at +1.5% biaxial strain, bare. What changes is the compound.", "A free film of ZrO2 with faces that come from the fluorite cube's {110}, 8 layers of cations thick, at +1.5% biaxial strain, bare. What changes is the phase and its face."], "method": "Plane-wave PAW DFT in VASP 6.6.1, with static nuclei and a 600 eV cutoff, on a neutral periodic film of Zr16O32 with 14 Å of vacuum and a dipole correction. It was cut from the crystal's r²SCAN+rVV10 structure (indexed on a cell of 5.130, 5.234 and 5.291 Å at 90.0°, 99.1° and 90.0°), with a face of 5.371 × 7.438 Å at 96.4°. Energies are on a 2×1 k-mesh that is shifted off Γ. Levels are on a 2×2 one with Γ, which can miss a band's edge, and so are HSE06's energies, as differences from r²SCAN+rVV10's. One-shot HSE06 is HSE06's energy and levels on r²SCAN+rVV10's orbitals, without self-consistency. There is no vibrational energy, substrate or electrode. The learned potential PET-MAD, with an electrostatic term of ours, relaxed 242 arrangements of a face on 1 cut between the layers of cations, with the inside held, and then 10 whole films. It also relaxed 2 starts made from the forms that like films take at another thickness or strain, in a smaller cell or in a like compound. With steps from PET-MAD, r²SCAN+rVV10 relaxed 1 structure. No larger cell was searched, and no other phase unless this film or a like one fell into it. Every atom was free, with no symmetry. The other functionals' values are single points on that structure and on its crystal's. By our own marks, a film keeps its phase if at most a twentieth of its middle layers' bonds break, as few are new, and as vectors they lie within 0.42 Å of the crystal's on average. A bond that moves by over 1.2 Å counts as broken.", "known_errors": ["r²SCAN+rVV10's bare surface energies, as means over Wulff shapes, against 17 measured on oxides, nearly all by calorimetry on powders: 28% off on average (our mark is 25%), and 7 are too large in size; the changes between them are 79% off (mark 50%), and 37 of 49 go the right way. This missed our marks. The measurements disagree too: monoclinic ZrO2 has 3.45 J/m² by its heat of solution (Radha et al., 2009), and 1.93 by that of adsorbing water (Drazin and Castro, 2015).", "r²SCAN+rVV10's shifts of the outer atoms, against 18 from diffraction on TiO2, Al2O3, MgO and ZnO: 64% off on average (our mark is 40%), and 12 are too large in size; 16 of 18 have the right sign. This missed our marks.", "The crystals' ionisation energies in HSE06, one-shot or self-consistent, against 9 from photoemission on oxides and GaN: 7% off on average (our mark is 10%), and 3 are too large in size; the changes between them are 71% off (mark 50%), and 24 of 27 go the right way. This missed our marks.", "A search with twice the effort, from another seed, found a lower form, by over 0.02 J/m², in 0 of 40 bare films that keep their phase. The largest gain was 0.00 J/m², or 0% of their mean surface energy.", "The records give the forms so found, but a film with no such start may have missed as much.", "In PBEsol, Quantum ESPRESSO's energies for each area differ from VASP's by 1.1% on average, in 82 of our bare films.", "On average over the 319 of our bare ZrO2 films that had both, one-shot HSE06 differs from self-consistent HSE06 by 0.2% in the energy for each area, +0.05 eV (+0.6%) in the ionisation energy and +0.12 eV (+2.4%) in the gap."], "thickness_at_the_crystal's_density_nm": 1.44, "r²SCAN+rVV10_phase": "Of the 78 bonds that its middle has as cut, it has broken 0, and it has made 0 new. As vectors they lie 0.09 Å from the crystal's. The coordination there is 6.6. So it keeps its phase.", "energies": {"about": "The film's energy over that of its crystal under the same strain, for the area of its two faces, so it's their mean.", "surface_energy_J_per_m2": {"r²SCAN+rVV10": 1.653, "r²SCAN": 1.443, "PBEsol": 1.33, "LDA": 1.52, "one-shot HSE06": 1.334, "HSE06": 1.332, "spread_as_percent_of_the_main_value": 20}, "the_compound's_usual_phase": "monoclinic (P2₁/c)", "the_film's_energy_over_that_phase's_crystal_meV_per_cation": {"r²SCAN+rVV10": 527.5, "r²SCAN": 455.3, "PBEsol": 430.6, "LDA": 506.0, "one-shot HSE06": 427.0, "HSE06": 426.2}, "its_own_crystal's_part_of_that_meV_per_cation": {"r²SCAN+rVV10": 15.4, "r²SCAN": 8.5, "PBEsol": 18.6, "LDA": 35.2, "one-shot HSE06": 13.9, "HSE06": 13.6}}, "r²SCAN+rVV10_stress": {"about": "The film's stress beyond its crystal's, as the mean of its two faces. It's positive where a face would shrink, and x is along the cell's first axis.", "surface_stress_N_per_m": {"xx": -1.46, "yy": 1.44, "xy": 0.13}, "the_crystal's_own_GPa": {"xx": 3.51, "yy": 5.79, "xy": 0.03}}, "levels_eV": {"the_top's_vacuum_over_the_bottom's": {"r²SCAN+rVV10": 0.0, "r²SCAN": 0.0, "PBEsol": 0.0, "LDA": 0.0, "HSE06": 0.0}, "about_the_edges": "Against the vacuum beside each face. The film's own edges are its last filled and first empty levels, wherever in the film they lie. The crystal's edges are those of the bulk, placed by the mean potential at the middle layers' cations, so they leave out surface states and confinement.", "the_film's_own_edges": {"r²SCAN+rVV10": {"top": {"ionisation_energy": 6.12, "electron_affinity": 1.91}, "bottom": {"ionisation_energy": 6.12, "electron_affinity": 1.91}, "gap": 4.21}, "one-shot HSE06": {"top": {"ionisation_energy": 6.86, "electron_affinity": 1.52}, "bottom": {"ionisation_energy": 6.86, "electron_affinity": 1.52}, "gap": 5.34}, "HSE06": {"top": {"ionisation_energy": 6.79, "electron_affinity": 1.59}, "bottom": {"ionisation_energy": 6.79, "electron_affinity": 1.59}, "gap": 5.19}}, "the_crystal's_edges": {"r²SCAN+rVV10": {"top": {"ionisation_energy": 6.06, "electron_affinity": 1.94}, "bottom": {"ionisation_energy": 6.06, "electron_affinity": 1.94}, "gap": 4.13}, "one-shot HSE06": {"top": {"ionisation_energy": 6.79, "electron_affinity": 1.49}, "bottom": {"ionisation_energy": 6.79, "electron_affinity": 1.49}, "gap": 5.29}, "HSE06": {"top": {"ionisation_energy": 6.7, "electron_affinity": 1.51}, "bottom": {"ionisation_energy": 6.7, "electron_affinity": 1.51}, "gap": 5.2}}}, "r²SCAN+rVV10_structure": {"about": "Coordinations are Hoppe's effective ones, with their weighted bond lengths. An anion's charge is Bader's, with its hydrogens'. A face's anions are those down to 1.2 Å under its outer layer of cations.", "space_group_within_0.05_A": "P-1", "its_cut_leaves_two_like_faces": true, "the_crystal": {"coordination": 6.7, "bond_A": 2.15, "bader_charge_e": 2.68, "anions": ["4 O on 3 cations at 2.10 Å, -1.31 e", "4 O on 4 cations at 2.22 Å, -1.37 e"]}, "layers_of_cations_from_the_top": {"coordination": [5.3, 6.4, 6.6, 6.6, 6.6, 6.6, 6.4, 5.3], "bond_A": [2.087, 2.145, 2.141, 2.148, 2.148, 2.141, 2.145, 2.087], "bader_charge_e": [2.6, 2.65, 2.67, 2.67, 2.67, 2.67, 2.65, 2.6]}, "spacings_between_them_A": [1.221, 2.286, 1.396, 2.192, 1.396, 2.286, 1.221], "their_changes_from_the_crystal's_percent": [-17.7, 7.7, -5.8, 3.3, -5.8, 7.7, -17.7], "each_face's_anions_and_any_foreign_ones_inside": {"top": ["1 O on 2 cations at 1.99 Å, -1.25 e", "4 O on 3 cations at 2.13 Å, -1.32 e"], "bottom": ["1 O on 2 cations at 1.99 Å, -1.25 e", "4 O on 3 cations at 2.13 Å, -1.32 e"]}, "cell_A": [[5.371, 0.0, 0.0], [-0.827, 7.392, 0.0], [0.0, 0.0, 26.9]], "fractional_positions": {"O": "0.3419 0.5470 0.7390; 0.8742 0.5573 0.7369; 0.4606 0.9562 0.7344; 0.9873 0.0410 0.7271; 0.7421 0.2842 0.6835; 0.2585 0.3380 0.6655; 0.8683 0.7731 0.6629; 0.3645 0.7582 0.6581; 0.4565 0.0617 0.6088; 0.9621 0.0709 0.6051; 0.5778 0.4776 0.6026; 0.0910 0.5479 0.5834; 0.8183 0.7927 0.5514; 0.3336 0.8691 0.5318; 0.9568 0.2738 0.5275; 0.4612 0.2780 0.5257; 0.5387 0.5777 0.4743; 0.0431 0.5819 0.4725; 0.6663 0.9867 0.4682; 0.1816 0.0630 0.4486; 0.9090 0.3078 0.4166; 0.4222 0.3780 0.3974; 0.0378 0.7847 0.3949; 0.5433 0.7938 0.3912; 0.6354 0.0974 0.3419; 0.1316 0.0825 0.3371; 0.7415 0.5176 0.3345; 0.2578 0.5714 0.3165; 0.0128 0.8146 0.2729; 0.5395 0.8993 0.2656; 0.1258 0.2983 0.2631; 0.6581 0.3086 0.2610", "Zr": "0.0575 0.3258 0.7252; 0.1479 0.7854 0.7208; 0.5927 0.5336 0.6803; 0.6687 0.0033 0.6749; 0.1445 0.8296 0.5961; 0.2330 0.3006 0.5892; 0.6851 0.0415 0.5439; 0.7661 0.5145 0.5375; 0.2338 0.3411 0.4625; 0.3148 0.8142 0.4560; 0.7669 0.5551 0.4108; 0.8554 0.0261 0.4039; 0.3313 0.8523 0.3251; 0.4073 0.3220 0.3197; 0.8521 0.0701 0.2792; 0.9425 0.5297 0.2748"}}, "run_times": ["a crystal's r²SCAN+rVV10 relaxation in VASP, with steps from PET-MAD, 2 runs (12 atoms): 274 to 656 s each on 16 vCPUs (AMD EPYC, Intel Xeon).", "a search of the faces with the learned potential PET-MAD, 2 runs (48 atoms): 97 to 239 s each on 16 vCPUs (AMD EPYC, Intel Xeon).", "a film's r²SCAN+rVV10 relaxation in VASP, with steps from PET-MAD (48 atoms): 422 s on 16 vCPUs (AMD EPYC).", "relaxations with the learned potential PET-MAD, 2 runs (48 atoms): 25 to 60 s each on 8 vCPUs (AMD EPYC).", "a film's single points in VASP, in r²SCAN+rVV10, r²SCAN, PBEsol and the LDA, with Bader's charges by critic2 (48 atoms): 659 s on 16 vCPUs (AMD EPYC).", "a film's one-shot HSE06 single point in VASP, after one in r²SCAN+rVV10 (48 atoms): 705 s on 16 vCPUs (AMD EPYC).", "a film's HSE06 single point in VASP, after one in r²SCAN+rVV10 (48 atoms): 5,142 s on 32 vCPUs (AMD EPYC).", "a crystal's single points in VASP, in r²SCAN+rVV10, r²SCAN, PBEsol and the LDA, with Bader's charges by critic2, 2 runs (12 atoms): 163 to 179 s each on 8 vCPUs (Intel Xeon).", "a crystal's one-shot HSE06 single point in VASP, after one in r²SCAN+rVV10, 3 runs (12 atoms): 160 to 229 s each on 8 vCPUs (AMD EPYC, Intel Xeon).", "a crystal's HSE06 single point in VASP, after one in r²SCAN+rVV10, 3 runs (12 atoms): 737 to 1,148 s each on 32 vCPUs (AMD EPYC, Intel Xeon).", "a crystal's single points in VASP, in r²SCAN+rVV10, r²SCAN, PBEsol and the LDA, with Bader's charges by critic2 (12 atoms): 179 s on 16 vCPUs (AMD EPYC)."]}